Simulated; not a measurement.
{"formula": "InAlRuO6", "space_group": "P-31c", "property": "Mössbauer parameters", "of": {"nucleus": "99Ru"}, "method": {"name": "r²SCAN", "program": "dft", "known_error": "In our tests its isomer shifts missed 11 measured ones by 0.06 mm/s on average, of a range of 1.9."}, "notes": ["The parameters are for atoms at rest. Velocities are for the γ ray of 89.4 keV. The coupling is eQVzz, for the excited level's tabulated quadrupole moment Q of +231 mb (Stone, IAEA, INDC(NDS)-0833, 2021).", "The hyperfine field rests on the calculated magnetic order, leaves out its orbital and dipolar parts, which can be as large, and isn't given as a value. In our tests on two oxides, with parallel spins, it was 0.9 and 2.9 times the measured one.", "The isomer shift is against Ru metal, from the density at the nucleus by a straight line that is fitted to the measured shifts of 11 sites. Four of those are complex ions, which we calculated in salts of our own choice. We haven't compared this nucleus's calculated couplings with measured ones.", "Spin–orbit coupling is left out, which can move the gradients at and beside In. In our tests it moved some heavy elements' by next to nothing, and Bi's in Bi₂Se₃ by over half.", "The gradients are those of the magnetic state, whose order, uneven filling of the orbitals or slight distortion can give a site a gradient or an asymmetry that the structure's symmetry forbids.", "The gradient at Ru depends on how its open d shell is filled, which spin–orbit coupling, left out here, can change. In our tests on four salts of Fe with nearly degenerate d orbitals, the splittings were mostly 1.6 to 3 times too large.", "The remaining notes are on the crystal's structure and ground state.", "Without a U, r²SCAN can turn an insulating oxide or halide with moments into a metal.", "r²SCAN can give a metal moments that are too large, or that the real one lacks, and can choose the wrong order."], "caution": "The crystal's structure or ground state is in some doubt; see the notes after the results.", "structure": {"cell": {"a": 4.969, "c": 9.088}, "sites": [["In", "2b", 0, 0, 0], ["Al", "2c", "1/3", "2/3", 0.25], ["Ru", "2d", "2/3", "1/3", 0.25], ["O", "12i", 0.0039, 0.3612, 0.137]], "relaxed_in": "r²SCAN", "starting_structure": "a calculated one from the Alexandria database"}, "values": {"sites": {"Ru": {"isomer_shift_mm_per_s": 0.28, "quadrupole_coupling_mm_per_s": 0.24, "Vzz_1e21_V_per_m2": 3.14, "asymmetry": 0, "Vzz_axis": "along c", "contact_hyperfine_field_T": null}}}, "ground_state": {"method": "r²SCAN", "program": "dft", "energy_above_hull_meV_per_atom": 50, "magnetic_order": "ferromagnetic"}, "notes_on_the_results": {"notes": ["At Ru the calculation gives a contact hyperfine field of −36.5 T, counted as positive along the crystal's net spin moment.", "By Löwdin's projections, Ru's d orbitals hold 5.88 electrons, and dxy + dx²−y² − (dxz + dyz)/2 − dz² is −0.02, with z along the axis of Vzz. These counts move charge from anions to cations, so they compare only between sites with like neighbours, and to about 0.03 electron. A positive imbalance makes Vzz more positive, but uneven p orbitals, which aren't counted, often outweigh it.", "The remaining notes are on the crystal's structure and ground state.", "The Ru ions lie on a symmetry axis and, by a rough count from the net moment, may have their d level partly filled. Uniform strains that split it led to no clearly lower state, but no run started from a Jahn–Teller distortion that alternates from ion to ion. So r²SCAN could have missed a gap that needs such a distortion, or an order of the orbitals or charges.", "The ground state leaves out spin–orbit coupling, which is strong on Ru, and can change or remove the moments, and with them the order and any gap."]}, "run_times": {"this_property": ["r²SCAN single point with electric field gradients, 2 runs (18 atoms, spin-polarised): 20 s (600 k-points) and 34 s (1,183 k-points) on 16 vCPUs (AMD EPYC).", "r²SCAN single point (18 atoms, 768 k-points, spin-polarised): 35 s on 16 vCPUs (AMD EPYC).", "Together these used 24 vCPU-minutes."]}}